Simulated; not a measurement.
{"formula": "InCrF4", "space_group": "C2/m", "property": "lattice thermal conductivity", "of": {"temperature_K": 600}, "method": {"name": "the phonons' Boltzmann equation with three-phonon, four-phonon and isotope scattering but none by spins, and wave-like tunnelling between branches, on forces from r²SCAN+U+rVV10", "program": "The DFT code, phono3py 4.13 and FourPhonon 1.3, with our own scripts for the force constants", "known_error": "In our tests near 300 K, some in PBEsol, crystals that were too anharmonic for this method or had imaginary modes came out at 0.3 to 4 times the measured value."}, "notes": ["The crystal is taken as perfectly ordered, and any mixing of its elements on one kind of site, as in a solid solution, would usually lower the conductivity, and greatly if their masses differ widely.", "The forces are those of the ferromagnetic state that was calculated, at 0 K. Heat that the spins carry is left out, and so is their scattering of phonons. That scattering would lower the lattice's part, above all where the spins are disordered. In our test at 300 K, MnF₂, MnO and MnTe, and NiO and Fe₂O₃ with a U, came out at 0.7 to 1.4 times their measured conductivities, but Cr₂O₃ at 3.4 times.", "An element's sites are numbered in the order in which the structure lists them.", "Wavevectors q are in the reciprocal axes of the conventional cell.", "The remaining notes are on the crystal's structure and ground state.", "In our tests on five chlorides and bromides, the gap in r²SCAN with a U was up to 1.5 eV too narrow. We have tested no fluoride, whose gap may be several eV too narrow.", "r²SCAN+U+rVV10 can choose the wrong magnetic order, or give one to a crystal that really has none."], "caution": "Some of these results are doubtful; see the notes after them.", "structure": {"cell": {"a": 12.94, "b": 5.898, "c": 5.102, "beta": 99.91}, "sites": [["In", "4i", 0.2332, 0, 0.7016], ["Cr", "4g", 0, 0.2503, 0], ["F", "4i", 0.021, 0, 0.2473], ["F", "4i", 0.4753, 0, 0.7527], ["F", "8j", 0.1446, 0.2507, 0.9801]], "relaxed_in": "r²SCAN+U+rVV10 (U = 1 eV on Cr)", "starting_structure": "a calculated one from the Alexandria database"}, "values": {"conductivity_W_per_m_K": null}, "ground_state": {"method": "r²SCAN+U+rVV10", "program": "dft", "energy_above_hull_meV_per_atom": 49, "magnetic_order": "ferromagnetic", "kind_of_order_is_decided_in_this_method": false}, "notes_on_the_results": {"notes": ["The conductivity isn't settled, since at 600 K the calculated widths of its phonons are on average 14.4% of their frequencies, and we trust this perturbation theory only up to 8%. Without four-phonon scattering, whose calculated rates are unsure once they are so high, the mean width would be 8.1%. The fitted force constants give no imaginary phonon.", "Much of the heat would pass by tunnelling between modes, which this method overestimates in a crystal of weakly bound layers, chains or molecules. The solution itself came to 1.12 W/(m K), as a mean over directions. That and the figures below may be far off, and count as no values. In our tests, crystals that were too anharmonic mostly came out at 0.4 to 0.9 times their measured conductivities, but CuI at 4 times. The force constants were fitted to the forces in 118 randomly displaced supercells, with Born charges found by perturbation theory with PBEsol+U, on the crystal as relaxed in that, with a U of 2.8 eV on Cr.", "By direction, the solution came to 1.03 W/(m K) along a, 1.92 along b and 0.44 along c, and its principal values are 0.40, 1.03 and 1.92. The lowest lies 5° from the normal to a and b. The lowest isn't settled, since much of it is tunnelling between modes, which this method overestimates across weakly bound layers or chains.", "The heat capacity is 2.47 MJ/(m³ K). In displacements as large as classical thermal motion's, the cubic forces are 27% of the harmonic ones. The strongest bonds set that figure, which says little of a loosely held atom. Over all the modes, most of which carry little heat, the phonons' widths are on average 14.4% of their frequencies, and would be 8.1% without four-phonon scattering. Four-phonon collisions make 39% of the scattering of those that carry the heat.", "Half of the heat is carried by phonons below 99 cm⁻¹, and nine tenths below 496, in a spectrum that reaches 624. Half is carried by free paths of over 1.5 nm, in modes that hold 4.6% of the heat capacity. Half is carried by phonons that are faster than 2.8 km/s, and half by those that live longer than 0.44 ps. These medians follow whichever modes still carry the heat, so more scattering can raise them.", "By frequency, in steps of 100 cm⁻¹ from zero, the shares of the heat are 50, 9, 7, 12, 12 and 9%. By branch, counted from the lowest at each wavevector, the first 6 carry 9, 16, 13, 5, 3 and 1%, and the other 30 together 54%.", "These are the 8 modes with the largest shares of the heat on this mesh of 990 wavevectors, each with its number of equivalent wavevectors, its frequency, speed and lifetime, and their joint share: branch 3 at q = (1/5, 0, 0), ×2, 24 cm⁻¹, 4.4 km/s, 10.0 ps, 1.9%; branch 2 at q = (1/5, 1/9, 0), ×4, 23 cm⁻¹, 3.7 km/s, 4.5 ps, 1.2%; branch 2 at q = (0, 0, 1/11), ×2, 8 cm⁻¹, 1.9 km/s, 27 ps, 1.2%; branch 3 at q = (1/5, 0, −1/11), ×2, 24 cm⁻¹, 3.9 km/s, 6.3 ps, 1.0%; branch 3 at q = (1/5, 0, 1/11), ×2, 27 cm⁻¹, 4.1 km/s, 5.8 ps, 0.8%; branch 3 at q = (0, 0, 1/11), ×2, 12 cm⁻¹, 2.3 km/s, 12 ps, 0.7%; branch 2 at q = (1/5, 1/9, −1/11), ×4, 23 cm⁻¹, 3.2 km/s, 3.7 ps, 0.7%; branch 2 at q = (1/5, 1/9, 1/11), ×4, 26 cm⁻¹, 3.5 km/s, 3.3 ps, 0.7%. The modes nearest Γ also stand for the longer waves that the mesh misses, so their shares, and those of the lowest frequencies, depend on the mesh. The four-phonon rates are sampled at random, so the lifetime and share of a mode that is scattered mostly that way can be far off.", "It would be 50% higher without four-phonon scattering, the same with one isotope of each element, and 1% lower by relaxation times, which treat every collision as resisting the flow. Tunnelling between modes gives 36% of it, or 0.40 W/(m K), which is left out of the shares of the heat above. Our own correction for the longest sound waves, which phono3py's mesh samples poorly, gives 3% of the conductivity. In grains of 100 nm, whose walls scatter every phonon, it is 1.08 W/(m K), or 96% as much. That includes 0.40 W/(m K) of tunnelling, which was calculated again with the walls' scattering added to the modes' widths. Of the heat in those grains, tunnelling aside, half is carried below 118 cm⁻¹ and nine tenths below 498, and the lowest three branches carry 35%. Tunnelling isn't calculated again for the mean values without four-phonon scattering and with one isotope of each element, but is held at 0.40 W/(m K).", "By the fitted force constants, the lowest optical mode at Γ is 52 cm⁻¹, moving the atoms mostly along b, with 52% of its kinetic energy on In, 27% on F (11% on F3) and 21% on Cr; and the lowest mode of the waves that double the cell, at q = (0, 0, 1/2), is 11 cm⁻¹, moving the atoms mostly along b, with 48% of its kinetic energy on F (22% on F3 and 13% on F1), 35% on Cr and 17% on In. Under 40 cm⁻¹ the fit can be off by tens of cm⁻¹, and can hide a weak instability. A mode can be low because its atoms are heavy, so these shares needn't show which atom is held most loosely.", "At 600 K its phonons are strongly damped. Heat then also shifts their frequencies, which is left out, and can change the value by a third or more.", "In its harmonic spectrum, by frozen waves, a mode at Γ or on the zone's boundary is too soft, beside the calculation's noise, to be sure of its frequency or that it's real.", "The remaining notes are on the crystal's structure and ground state.", "The crystal's relaxation moved far from the starting structure.", "The crystal's relaxation began in space group P-1 with 12 atoms in the primitive cell, and ended within 0.03 Å of the higher symmetry of space group C2/m.", "Another structure of this formula, one from Alexandria in space group C2/c, lies 47 meV per atom below the crystal.", "The magnetic order is undecided, since the lowest states are too close to rank with confidence.", "The gap depends on the order: in r²SCAN+U+rVV10 and on the same k-points, another state, with opposed spins and no net moment, has a gap that is 0.18 eV wider."]}, "run_times": {"this_property": ["Drawing of randomly displaced supercells: 2 s on 4 vCPUs (AMD EPYC).", "r²SCAN+U+rVV10 single point, 122 runs (spin-polarised): from 9 s (48 atoms, 6 k-points) to 84 s (60 atoms, 6 k-points) on 16 vCPUs, summing to 62 min.", "PBEsol+U single point (12 atoms, 48 k-points, spin-polarised): 23 s on 4 vCPUs (Intel Xeon).", "PBEsol+U relaxation, 2 runs (12 atoms, spin-polarised): 19 s (200 k-points, 2 steps) and 31 s (96 k-points, 9 steps) on 16 vCPUs (Intel Xeon).", "PBEsol+U single point with band energies, 2 runs (12 atoms, 200 k-points, spin-polarised): 16 s (bands at 22 k-points) and 21 s (bands at 190 k-points) on 16 vCPUs (Intel Xeon).", "PBEsol+U DFPT permittivity and Born charges with their ground state (12 atoms, 120 k-points, further k-points of its own for the field's response, spin-polarised): 84 s on 16 vCPUs (Intel Xeon).", "phono3py and FourPhonon, phonon Boltzmann transport with three-phonon scattering and randomly sampled four-phonon processes, after a fit of force constants to given forces (12 atoms, 990 three-phonon q-points): 6.9 min on 16 vCPUs (AMD EPYC).", "Together these used 19 vCPU-hours."]}}